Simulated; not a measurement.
{"formula": "Ba2NiTaO6", "space_group": "Fm-3m", "property": "orbital make-up of the electronic states", "method": {"name": "r²SCAN+U (U = 2.4 eV on Ni), with Löwdin's projections of the states", "program": "our DFT code", "known_error": "In our tests on eleven compounds of Cr to Ni, VASP's U, which acts on other orbitals than our DFT code's, gave the d states 1 to 9 points more of the valence edge, in one made the lowest empty state another band's, and moved the d states' centre up by up to 0.4 eV and the anion's p down by up to 0.6 in the five where those were compared, while another choice of orbitals often changes a share by 10 to 60% of itself."}, "notes": ["Our DFT code projects the states on free atoms' orbitals, made orthogonal by Löwdin's method, and our own script averages over energy, so counts and shares are approximate.", "A shell's centre is the mean energy of the middle 80% of its filled states, over all its element's atoms, and its marks are the means around their 10% and 90% points. Its count includes its share of the bonds, so a formally empty shell has one too.", "What a shell has below the lowest energy that is counted, as in the 2s bands of N, O and F, is left out, so its count can be short.", "Energies are from the Fermi level, and states are counted down to −12 eV, or −17 for Ba 5p. A shell may have gaps between its marks, so its centre is a mean and needn't be a level. Weight in a distant band can pull a mark far out, and the centre too.", "The U lowers the filled states of the shell that it acts on and raises the empty ones, so these figures depend on its size.", "Densities of states are of both spins, and are converged to about 5%, except beside narrow peaks and in dips. Those at the Fermi level are averaged over about 0.1 eV, so beside a steep edge they take in its tail.", "The rest of the states lies in shells that aren't named, such as most elements' outer s, or in no orbital, as between the atoms. Most metals' empty p shells aren't projected on, so their neighbours' counts and shares take in part of that weight.", "The empty d shell of Ba is projected on for the shares, and not for the counts.", "The d shell of Ba is wide enough to take in part of the neighbours' states, so its weight at the Fermi level can be too high.", "These states are calculated without spin–orbit coupling, which would split Ba 5p and Ta 5d.", "The remaining notes are on the crystal's structure and ground state.", "r²SCAN+U can choose the wrong magnetic order, or give one to a crystal that really has none."], "caution": "The crystal's structure or ground state is in some doubt; see the notes after the results.", "structure": {"cell": {"a": 8.065}, "sites": [["Ba", "8c", 0.25, 0.25, 0.25], ["Ni", "4a", 0, 0, 0], ["Ta", "4b", 0.5, 0.5, 0.5], ["O", "24e", 0.2534, 0, 0]], "relaxed_in": "r²SCAN+U (U = 2.4 eV on Ni)", "starting_structure": "a calculated one from the Alexandria database"}, "values": {"filled_shells": {"Ba 5p": {"electrons_per_atom": 5.9, "centre_eV": -10.1, "lower_mark_eV": -10.5, "upper_mark_eV": -8.3}, "Ni 3d": {"electrons_per_atom": 8.1, "centre_eV": -3.17, "lower_mark_eV": -5.1, "upper_mark_eV": -0.9}, "Ta 5d": {"electrons_per_atom": 2.5, "centre_eV": -3.43, "lower_mark_eV": -5.9, "upper_mark_eV": -2.1}, "O 2p": {"electrons_per_atom": 5.1, "centre_eV": -2.06, "lower_mark_eV": -4.6, "upper_mark_eV": -0.5}}, "states_at_the_fermi_level_per_eV_per_atom": 0.17, "mean_states_per_eV_per_atom_in_ranges_from_the_fermi_level": {"−1.5 to 0 eV": 1.14, "−0.3 to 0 eV": 0.37, "0 to 0.3 eV": 0.17, "0 to 1.5 eV": 0.067}, "shares_at_the_fermi_level_percent": {"O 2p": 77, "Ni 3d": 17, "Ta 5d": 2, "the rest": 4}, "states_at_the_fermi_level_per_eV_per_atom_of_its_element": {"Ba 5d": 0.003, "Ni 3d": 0.29, "Ta 5d": 0.029, "O 2p": 0.22}}, "ground_state": {"method": "r²SCAN+U", "program": "our DFT code", "energy_above_hull_meV_per_atom": 68, "magnetic_order": "ferromagnetic"}, "notes_on_the_results": {"notes": ["Within 1.5 eV of the Fermi level the density of states, per eV and atom and averaged over about 0.1 eV, is highest (1.86) at −1.10 eV. It stays above half of that from −1.48 to −0.88 eV. Within 1.5 eV of the Fermi level it is lowest (0.000) at the upper end of that range.", "The remaining notes are on the crystal's structure and ground state.", "The electrons with a U may settle in several states, and this is the lowest that a search found in this cell.", "The crystal comes out as a metal with its U, which suits insulators: a U favours moments, and an order of charges or orbitals that would open a gap can be missed."]}, "run_times": {"this_property": ["Our DFT code, r²SCAN+U single point with density of states, 2 runs (10 atoms, 8×8×8 k-mesh, 14×14×14 k-mesh for the density of states, spin-polarised): 19 to 30 s each on 16 vCPUs (Intel Xeon).", "Of these, the runs added for the analysis of the shells (methods run: r²SCAN+U) used 8.0 vCPU-minutes.", "Of these, the runs added for the analysis of the Fermi level (methods run: r²SCAN+U) used 5.1 vCPU-minutes.", "A calculation may also rest on runs that weren't added for it."]}}